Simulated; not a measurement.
{"reaction": "TaCl5(NCMe) → TaCl5 + MeCN", "what": "Loss of NCMe from (acetonitrile)pentachlorotantalum as a neutral molecule, in the gas", "ligands": {"NCMe": "acetonitrile"}, "about": "Each species is calculated as one uncharged molecule in vacuum, in its lowest form found, whatever its form in a real solid, liquid or vapour. Molecules are chosen to fill series, and some have never been made.", "series": ["Loss of NCMe from MCl5(NCMe) as a neutral molecule, in the gas", "Loss of L from TaCl5L as a neutral molecule, in the gas"], "method": {"program": "The DFT code, in Gaussian basis sets, with all electrons and scalar relativity (X2C).", "structures": "Shapes, conformers and spins were searched with the learned potential OrbMol-v2. The lowest few of each spin were then relaxed in PBE0-D3(BJ), which also gave the harmonic vibrations. That used x2c-TZVPPall on C and H, and the energies' basis on other atoms.", "energies": "Single points on those structures, each with a search for lower electronic states, in x2c-TZVPPall (quadruple zeta from K on) with added diffuse functions, and with no counterpoise correction. Open shells are unrestricted, and so is a singlet where that lowers it. Each species has the spin that is lowest in ωB97M-V, which is the main method. ωB97M(2) is a double hybrid.", "CCSD(T)": "On restricted Hartree–Fock orbitals, in x2c-TZVPPall, plus MP2's change on going to x2c-QZVPPall with added diffuse functions. Hf to Hg instead have cc-pwCVTZ-PP and cc-pwCVQZ-PP, with core potentials. The valence is correlated, with any shells just under it, and the rest is frozen. It isn't extrapolated to a complete basis.", "thermal_terms": "An ideal gas at 1 bar, of rigid rotors with PBE0-D3(BJ)'s unscaled harmonic vibrations. The entropy of modes under about 100 cm⁻¹ is damped by Grimme's formula. Only one conformer counts, so entropies and free energies of floppy molecules are rough. All the methods share these terms, and the spin–orbit shift.", "charges_and_bond_orders": "Intrinsic charges and spin populations come from the DFT code's own form of intrinsic atomic orbitals, and bond orders are Wiberg–Mayer indices in similar orbitals.", "spin_orbit_coupling": "Its shift is that of self-consistent two-component PBE0, in a triple-zeta basis with spin–orbit core potentials on heavy atoms. A light degenerate radical has its first-order lowering instead, and a free F, Cl or Br atom has its hydride's shift plus that lowering (an atom's from the DFT code's built-in PBE atom)."}, "check_against_measurements": "This reaction counts as unchecked, as the check had too few cases like it. On 25 measured binding enthalpies of neutral ligands (mostly CO on transition metals, and amines and ethers on group 13), ωB97M-V is off by a mean of 13 kJ/mol (12%), and misses the marks that were set beforehand.", "check_of_the_search": "Of 139 random reactions that were searched again, with 2.5 times the effort and other random starts, 0 of 263 species and 2 of 32 saddles came out over 4 kJ/mol lower. The largest fall in a barrier was 41 kJ/mol (13%). The reaction enthalpies moved by a mean of 0.1 kJ/mol (0.04%). That leaves out 1 whose repeat hadn't ended.", "products_less_reactants": {"enthalpy_at_298_K_kJ_per_mol": {"ωB97M-V": 78.1, "PBE0-D3(BJ)": 77.5, "r²SCAN-D4": 77.4, "ωB97M(2)": 82.1, "CCSD(T)": 78.7}, "agreement": "The 5 values agree on its sign. They span 5 kJ/mol, or 6% of ωB97M-V's.", "its_parts_kJ_per_mol": {"ωB97M-V electronic energy": 84.7, "spin–orbit shift": -0.7, "PBE0-D3(BJ) zero-point energy": -4.6, "heating to 298 K": -1.2}, "PBE0-D3(BJ)_entropy_at_298_K_J_per_mol_K": 142, "ωB97M-V_Gibbs_energy_at_1_bar_kJ_per_mol": {"298 K": 36, "500 K": 5, "700 K": -25}, "D3(BJ)_dispersion's_part_of_PBE0's_value_kJ_per_mol": 13.6}, "the_broken_bond_in_PBE0-D3(BJ)": {"ligand": "NCMe", "distances_Å": {"Ta–N": 2.27}, "bond_order": 0.36, "relaxed_force_constant_N_per_m": 102, "ligand's_intrinsic_charge_e": 0.21, "ligand's_Bader_charge_e": 0.07, "electronic_energy_to_part_the_unrelaxed_fragments_kJ_per_mol": 118, "their_relaxation_afterwards_kJ_per_mol": {"the rest": -34, "the ligand": -1}}, "ceilings_on_the_rate": {"method": "A rough ceiling, as no path was searched: the equilibrium constant, times the rate at which the two products would rejoin if every collision of hard spheres 5 Å across did so, and at most kT/h. A barrier to rejoining, a change of spin or the need to line up makes the real rate lower, perhaps by powers of ten. It's the forward rate alone, in the high-pressure limit, so a small molecule at a reactor's pressure can be far slower, and a surface far faster. The rates aren't checked against measurements, and an error of 10 kJ/mol changes one 8-fold at 300 °C. The methods share their entropies, whose error can be tenfold too, and isn't in the spread.", "200 °C": {"log10_of_the_rate_per_s": {"ωB97M-V": 8.8, "PBE0-D3(BJ)": 8.9, "r²SCAN-D4": 8.9, "ωB97M(2)": 8.4, "CCSD(T)": 8.7}, "spread_across_methods_in_powers_of_ten": 0.5, "in_ωB97M-V": {"set_by": "the products' parting", "ΔH_kJ_per_mol": 75, "log10_of_the_prefactor_of_exp(−ΔH/RT)_per_s": 17.1}}, "300 °C": {"log10_of_the_rate_per_s": {"ωB97M-V": 10.3, "PBE0-D3(BJ)": 10.4, "r²SCAN-D4": 10.4, "ωB97M(2)": 10.0, "CCSD(T)": 10.3}, "spread_across_methods_in_powers_of_ten": 0.4, "in_ωB97M-V": {"set_by": "the products' parting", "ΔH_kJ_per_mol": 74, "log10_of_the_prefactor_of_exp(−ΔH/RT)_per_s": 17.0}}, "400 °C": {"log10_of_the_rate_per_s": {"ωB97M-V": 11.4, "PBE0-D3(BJ)": 11.4, "r²SCAN-D4": 11.4, "ωB97M(2)": 11.0, "CCSD(T)": 11.3}, "spread_across_methods_in_powers_of_ten": 0.4, "in_ωB97M-V": {"set_by": "the products' parting", "ΔH_kJ_per_mol": 72, "log10_of_the_prefactor_of_exp(−ΔH/RT)_per_s": 17.0}}}, "species": [{"species": "TaCl5(NCMe)", "name": "(acetonitrile)pentachlorotantalum", "formula": "C2H3Cl5NTa", "spin": "singlet", "starts_relaxed": {"by the learned potential": 48, "by DFT, until clearly higher": 1}, "in_PBE0-D3(BJ)": {"bonds_to_the_centre": [{"ligand": "Cl", "count": 4, "distances_Å": {"Ta–Cl": 2.326}, "bond_order": 0.92, "relaxed_force_constant_N_per_m": 208, "ligand's_intrinsic_charge_e": -0.32}, {"ligand": "Cl", "count": 1, "distances_Å": {"Ta–Cl": 2.263}, "bond_order": 1.08, "relaxed_force_constant_N_per_m": 276, "ligand's_intrinsic_charge_e": -0.23}, {"ligand": "NCMe", "count": 1, "distances_Å": {"Ta–N": 2.27}, "bond_order": 0.36, "relaxed_force_constant_N_per_m": 102, "ligand's_intrinsic_charge_e": 0.21}], "angles_degrees": {"Cl–Ta–Cl": [89, 97, 165], "Cl–Ta–N": [82, 83, 180]}, "centre's_charge_e": {"intrinsic": 1.31, "Bader": 2.7}, "dipole_moment_D": 7.92, "highest_filled_level_eV": -8.14, "orbital_gap_eV": 5.09, "zero_point_energy_kJ_per_mol": 141.0, "entropy_at_298_K_J_per_mol_K": 498, "strongest_harmonic_infrared_bands_[cm⁻¹,km/mol]": [[151, 30], [357, 341], [376, 41], [403, 64], [2446, 127]], "atoms_Å": "Ta 0.000 0.000 0.000; Cl -1.434 1.643 0.810; Cl 1.089 -1.588 -1.305; Cl -1.592 -1.604 0.550; Cl 1.249 1.660 -1.046; Cl 1.283 -0.211 1.852; C -2.757 0.450 -3.967; C -1.938 0.317 -2.790; N -1.288 0.212 -1.858; H -3.342 1.368 -3.904; H -2.121 0.486 -4.852; H -3.432 -0.404 -4.041"}}, {"species": "TaCl5", "name": "tantalum pentachloride", "formula": "Cl5Ta", "spin": "singlet", "starts_relaxed": {"by the learned potential": 16, "by DFT, until clearly higher": 3}, "in_PBE0-D3(BJ)": {"bonds_to_the_centre": [{"ligand": "Cl", "count": 3, "distances_Å": {"Ta–Cl": 2.264}, "bond_order": 1.07, "relaxed_force_constant_N_per_m": 247, "ligand's_intrinsic_charge_e": -0.23}, {"ligand": "Cl", "count": 2, "distances_Å": {"Ta–Cl": 2.313}, "bond_order": 0.95, "relaxed_force_constant_N_per_m": 227, "ligand's_intrinsic_charge_e": -0.3}], "angles_degrees": {"Cl–Ta–Cl": [90, 120, 180]}, "centre's_charge_e": {"intrinsic": 1.3, "Bader": 2.6}, "dipole_moment_D": 0.01, "highest_filled_level_eV": -9.15, "orbital_gap_eV": 5.49, "zero_point_energy_kJ_per_mol": 17.2, "entropy_at_298_K_J_per_mol_K": 399, "strongest_harmonic_infrared_bands_[cm⁻¹,km/mol]": [[140, 9], [166, 10], [371, 182], [409, 194]], "atoms_Å": "Ta 0.000 0.000 0.000; Cl -1.525 -1.192 -1.175; Cl 1.696 -1.302 -0.883; Cl 0.947 1.844 -0.910; Cl -1.696 1.304 0.880; Cl 0.581 -0.656 2.087"}}, {"species": "MeCN", "name": "acetonitrile", "formula": "C2H3N", "smiles": "CC#N", "spin": "singlet"}], "run_times": ["search over shapes, conformers and spins, with the learned potential OrbMol-v2, 3 runs (6 to 12 atoms): 12 to 69 s each on 4 vCPUs (AMD EPYC).", "PBE0-D3(BJ) relaxations and vibrations, in the DFT code (12 atoms): 373 s on 8 vCPUs (AMD EPYC).", "single points in four functionals, with PBE0's charges and bond orders, in the DFT code (12 atoms): 298 s on 8 vCPUs (Intel Xeon).", "PBE0-D3(BJ) relaxations and vibrations, in the DFT code, 2 runs (6 atoms): 22 to 386 s each on 4 vCPUs (AMD EPYC).", "single points in four functionals, with PBE0's charges and bond orders, in the DFT code, 2 runs (6 atoms): 14 to 61 s each on 4 vCPUs (AMD EPYC).", "PBE0 single points without and with spin–orbit coupling, in the DFT code (12 atoms): 17 s on 8 vCPUs (AMD EPYC).", "CCSD(T) in a triple-zeta basis, and MP2 in a quadruple-zeta one, in the DFT code (12 atoms): 291 s on 32 vCPUs (AMD EPYC).", "PBE0 single points without and with spin–orbit coupling, in the DFT code, 2 runs (6 atoms): 4 to 8 s each on 4 vCPUs (AMD EPYC).", "CCSD(T) in a triple-zeta basis, and MP2 in a quadruple-zeta one, in the DFT code (6 atoms): 49 s on 16 vCPUs (AMD EPYC).", "CCSD(T) in a triple-zeta basis, and MP2 in a quadruple-zeta one, in the DFT code (6 atoms): 6 s on 4 vCPUs (AMD EPYC).", "PBE0-D3(BJ) single points of the two unrelaxed fragments, in the DFT code (6 atoms): 40 s on 4 vCPUs (AMD EPYC)."]}